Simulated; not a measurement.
{"formula": "HfF4", "space_group": "P4_2/m", "property": "lattice thermal conductivity", "of": {"temperature_K": 300}, "method": {"name": "the phonons' Boltzmann equation with three-phonon, four-phonon and isotope scattering, and wave-like tunnelling between branches, on forces from r²SCAN", "program": "The DFT code, phono3py 4.13 and FourPhonon 1.3, with our own scripts for the force constants", "known_error": "In our test of r²SCAN near 300 K on 44 crystals that are bonded in three dimensions, it lay typically 13% above single crystals' measured values and 50% above polycrystals', and one in ten was off by a factor of 2."}, "notes": ["The conductivity is a mean over directions, for the perfect lattice as it is at 0 K, whether or not that survives to this temperature.", "The force constants were fitted to the forces in 36 randomly displaced supercells, with Born charges found by perturbation theory with r²SCAN.", "The strongest bonds set the cubic forces' share, which says little of a loosely held atom.", "The carriers' medians are weighted by the heat that each mode carries, and that of the free path needn't be the product of the other two. These medians follow whichever modes still carry the heat, so more scattering can raise them.", "Branches are counted from the lowest at each wavevector.", "The phonons' mesh has 125 wavevectors, and a listed mode's share of the heat is that of all its equivalent wavevectors together. The modes nearest Γ also stand for the longer waves that the mesh misses, so their shares, and those of the lowest frequencies, depend on the mesh.", "Tunnelling between branches is in the conductivity, and is left out of the shares of the heat and of the medians.", "An element's sites are numbered in the order in which the structure lists them.", "Wavevectors q are in the reciprocal axes of the conventional cell.", "The values leave out spin–orbit coupling.", "The remaining notes are on the crystal's structure and ground state.", "The gap of a halide in r²SCAN is typically 25 to 35% too narrow, by our tests."], "caution": "Some of these results are doubtful; see the notes after them.", "values": {"conductivity_W_per_m_K": 5.7, "conductivity_by_axis_W_per_m_K": null, "isotopically_pure_conductivity_W_per_m_K": 5.7, "conductivity_in_100_nm_grains_W_per_m_K": 4.4, "frequency_below_which_heat_is_carried_in_100_nm_grains_cm-1": {"50%": 72, "90%": 155}, "percent_of_heat_by_the_lowest_three_branches_in_100_nm_grains": 55, "lattice_thermal_diffusivity_mm2_per_s": 2.0, "isochoric_heat_capacity_MJ_per_m3_K": 2.87, "heat_carriers": {"median_free_path_nm": 25, "median_speed_km_per_s": 3.2, "median_lifetime_ps": 6.9, "percent_of_heat_capacity_that_carries_half_the_heat": 1.2}, "frequency_below_which_heat_is_carried_cm-1": {"50%": 67, "90%": 126}, "percent_of_heat_by_frequency_cm-1": {"0 to 20": 5, "20 to 40": 9, "40 to 60": 21, "60 to 80": 32, "80 to 100": 15, "100 to 120": 7, "120 to 140": 3, "140 to 160": 1, "160 to 180": 2, "180 to 200": 1, "over 200": 4}, "percent_of_heat_by_branch": {"1": 21, "2": 23, "3": 20, "4": 6, "5": 4, "6": 2, "7 to 120": 25}, "modes_that_carry_the_most_heat": [{"branch": 3, "at": "q = (1/5, 0, 1/5)", "equivalent_wavevectors": 8, "frequency_cm-1": 61, "speed_km_per_s": 5.3, "lifetime_ps": 9.7, "percent_of_heat": 4.6}, {"branch": 2, "at": "q = (1/5, 0, 1/5)", "equivalent_wavevectors": 8, "frequency_cm-1": 51, "speed_km_per_s": 4.6, "lifetime_ps": 11, "percent_of_heat": 3.8}, {"branch": 1, "at": "q = (1/5, 0, 1/5)", "equivalent_wavevectors": 8, "frequency_cm-1": 32, "speed_km_per_s": 2.9, "lifetime_ps": 23, "percent_of_heat": 3.4}, {"branch": 3, "at": "q = (1/5, 0, 0)", "equivalent_wavevectors": 4, "frequency_cm-1": 50, "speed_km_per_s": 5.5, "lifetime_ps": 11, "percent_of_heat": 3.3}, {"branch": 2, "at": "q = (1/5, 0, 0)", "equivalent_wavevectors": 4, "frequency_cm-1": 27, "speed_km_per_s": 3.2, "lifetime_ps": 31, "percent_of_heat": 3.3}, {"branch": 2, "at": "q = (2/5, 0, 1/5)", "equivalent_wavevectors": 8, "frequency_cm-1": 65, "speed_km_per_s": 5.1, "lifetime_ps": 8.1, "percent_of_heat": 2.8}, {"branch": 2, "at": "q = (1/5, 1/5, 1/5)", "equivalent_wavevectors": 8, "frequency_cm-1": 59, "speed_km_per_s": 4.6, "lifetime_ps": 8.8, "percent_of_heat": 2.8}, {"branch": 1, "at": "q = (1/5, 0, 0)", "equivalent_wavevectors": 4, "frequency_cm-1": 17, "speed_km_per_s": 2.0, "lifetime_ps": 68, "percent_of_heat": 2.8}], "heat_capacity_weighted_anharmonic_linewidth_percent_of_frequency": 2.4, "cubic_forces_at_classical_thermal_displacements_percent_of_harmonic": 15, "four_phonon_percent_of_heat_carrying_phonons_scattering": 5, "tunnelling_percent_of_conductivity": 11}, "structure": {"cell": {"a": 7.867, "c": 7.681}, "sites": [["Hf", "8k", 0.1805, 0.3174, 0.2302], ["F", "4i", 0, 0.5, 0.2986], ["F", "4j", 0.1645, 0.4615, 0], ["F", "4j", 0.2084, 0.1717, 0], ["F", "4j", 0.3182, 0.8049, 0], ["F", "8k", 0.0597, 0.7885, 0.193], ["F", "8k", 0.2967, 0.5629, 0.2873]], "relaxed_in": "r²SCAN", "starting_structure": "a calculated one from the Materials Cloud three-dimensional crystals database, as copied in the data set Massive Atomic Diversity"}, "ground_state": {"method": "r²SCAN", "program": "dft", "energy_above_hull_meV_per_atom": 0, "magnetic_order": "none"}, "notes_on_the_results": {"notes": ["The values by direction aren't settled, since the mesh of phonons is too coarse for them.", "The conductivity would be 5% higher without four-phonon scattering, and unchanged in the relaxation-time approximation.", "Our own correction for the longest sound waves, which phono3py's mesh samples poorly, gives 12% of the conductivity.", "The grains' walls are taken to scatter every phonon. The conductivity in grains includes 0.63 W/(m K) of tunnelling, which was calculated again with the walls' scattering added to the modes' widths.", "Tunnelling isn't calculated again for the mean values without four-phonon scattering and with one isotope of each element, but is held at 0.62 W/(m K).", "By the fitted force constants, the lowest optical mode at Γ is 62 cm⁻¹, with 79% of its kinetic energy on Hf and 21% on F; and the lowest mode of the waves that double the cell, at Z, is 34 cm⁻¹, moving the atoms mostly perpendicular to c, with 69% of its kinetic energy on Hf and 31% on F (10% on F5). Under 40 cm⁻¹ the fit can be off by tens of cm⁻¹, and can hide a weak instability. A mode can be low because its atoms are heavy, so these shares needn't show which atom is held most loosely.", "A separate calculation of its harmonic spectrum, by frozen waves, found no imaginary mode at its own wavevectors."]}, "run_times": {"this_property": ["Drawing of randomly displaced supercells: 4 s on 4 vCPUs (AMD EPYC).", "r²SCAN single point, 40 runs: from 20 s (160 atoms, 2 k-points) to 75 s (200 atoms, 4 k-points) on 16 vCPUs, summing to 26 min.", "r²SCAN DFPT permittivity and Born charges with their ground state (40 atoms, 3×3×3 k-mesh, further k-points of its own for the field's response): 30 s on 16 vCPUs (AMD EPYC).", "phono3py and FourPhonon, phonon Boltzmann transport with three-phonon scattering and randomly sampled four-phonon processes, after a fit of force constants to given forces (40 atoms, 125 three-phonon q-points): 7.0 min on 16 vCPUs (AMD EPYC).", "Together these used 9.0 vCPU-hours."]}}